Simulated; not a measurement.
{"formula": "CoB2S4O16", "space_group": "P2_1/c", "property": "surface energy and band edges", "of": {"face": "(1 0 -1)", "termination": "O (out of 3 O), with O at 1.10 Å, S at 1.35 Å, half a plane of O at 1.59 Å, O at 1.92 Å, S at 2.21 Å, BO at 2.29 Å, 2 O (out of 3 O) at 3.04 Å and Co at 3.41 Å beneath it as cut"}, "method": {"name": "r²SCAN+U (U = 2.3 eV on Co) on a slab, with HSE06 for the band edges that are marked so", "program": "dft", "known_error": "Magnets with a gap are untested, and on ten faces of other crystals ionisation energies were on average 0.8 eV too low in r²SCAN and 0.4 eV off in HSE06, and up to 1.7 and 1.1 too low. No slab in those tests had a U."}, "notes": ["The slab was started in the crystal's magnetic order, and no other was tried at the face.", "The band edges are the crystal's own, and leave out the face's states in the gap.", "The moments are sizes, for each element's outermost atoms, however deep those lie. Each is within a sphere whose radius is about 0.4 of its atom's shortest bond, so a change in that bond at the face changes the value by that alone.", "The cut isn't flat, but goes round some atoms.", "The cut breaks 2.7 B–O (1.45 Å) and 2.7 Co–O (2.10 Å) bonds per nm², for the two new faces together.", "In the slab's middle, the orbitals that have a U started from the crystal's own filling. Near its faces they went on from a thinner slab's, which had started from that too. The free atoms were slightly shaken. The outer ions' other fillings weren't searched, and one may lie lower.", "The slab is bare and stoichiometric. A learned potential (PET-OMat) chose its cut and starting positions, from which r²SCAN+U relaxed it, with its middle held. A reconstruction may have been missed.", "The remaining notes are on the crystal's structure and ground state.", "In our tests on oxides, the gap in r²SCAN with a U missed measured ones by 0.5 eV on average, and was about as often too wide as too narrow.", "r²SCAN+U can choose the wrong magnetic order, or give one to a crystal that really has none."], "caution": "Some of these results are doubtful; see the notes after them.", "structure": {"cell": {"a": 7.896, "b": 8.138, "c": 9.624, "beta": 118.71}, "sites": [["Co", "2a", 0, 0, 0], ["B", "4e", 0.2813, 0.0518, 0.6297], ["S", "4e", 0.0025, 0.6241, 0.1659], ["S", "4e", 0.4463, 0.15, 0.1669], ["O", "4e", -0.0001, 0.1351, 0.1865], ["O", "4e", 0.0618, 0.73, 0.6165], ["O", "4e", 0.1283, 0.0209, 0.6745], ["O", "4e", 0.2011, 0.0726, 0.4569], ["O", "4e", 0.2888, 0.034, 0.0866], ["O", "4e", 0.3701, 0.2017, 0.7184], ["O", "4e", 0.4179, 0.5818, 0.1671], ["O", "4e", 0.452, 0.6953, 0.4151]], "relaxed_in": "r²SCAN+U (U = 2.3 eV on Co)", "starting_structure": "a calculated one from the Open Quantum Materials Database", "slab": {"atoms": 138, "thickness_A": 22.1, "surface_cell": {"a": 8.14, "b": 9.05, "gamma": 90.0}}}, "values": {"surface_energy_J_per_m2": 0.46, "ionisation_energy_eV": 9.64, "electron_affinity_eV": 5.74, "ionisation_energy_hse06_eV": 10.25, "electron_affinity_hse06_eV": 5.16, "gap_at_face_eV": 2.81, "filled_surface_states_above_valence_top_eV": 1.09, "tensile_surface_stress_averaged_over_directions_N_per_m": 0.1, "outer_atoms_move_out_from_slab_middle_A": {"O": -0.15}, "moment_within_spheres_of_topmost_atoms_μB": {"Co": 2.56}, "their_moment_within_spheres_in_the_crystal_μB": {"Co": 2.65}}, "ground_state": {"method": "r²SCAN+U", "program": "dft", "energy_above_hull_meV_per_atom": 0, "magnetic_order": "antiferromagnetic"}, "notes_on_the_results": {"notes": ["Relaxing moves O atoms by up to 1.2 Å, so the values are of a face that has rearranged, and may no longer end as it was cut.", "In HSE06 the crystal and the slab may have their open shells in different states, so its band edges are less sure."]}, "run_times": {"this_property": ["The learned potential PET-OMat, first guess at the structure, which DFT may not use (46 atoms): 14 s on 4 vCPUs (Intel Xeon).", "The learned potential PET-OMat, screening and relaxations of candidate slabs, 4 runs: from 3.9 min (at most 96 atoms, 1 face) to 13 min (at most 200 atoms, 6 faces) on 16 vCPUs, summing to 33 min.", "r²SCAN+U relaxation in a fixed cell, 8 runs (spin-polarised): from 77 s (46 atoms, 36 k-points, 7 steps) to 17 min (92 atoms, 6 k-points, cell with vacuum, 20 steps) on 16 vCPUs, summing to 59 min.", "r²SCAN+U single point, 10 runs (spin-polarised): from 17 s (46 atoms, 3×3×3 k-mesh) to 4.0 min (230 atoms, 6 k-points, cell with vacuum) on 16 vCPUs, summing to 17 min.", "r²SCAN+U single point with band energies, 4 runs (spin-polarised): from 10 s (46 atoms, 12 k-points, bands at 1 k-point) to 14 min (230 atoms, 6 k-points, bands at 17 k-points, cell with vacuum) on 16 vCPUs, summing to 21 min.", "HSE06 single point with band energies (46 atoms, 12 k-points, bands at 1 k-point, spin-polarised): 83 s on 16 vCPUs (AMD EPYC).", "HSE06 single point, 2 runs (spin-polarised, cell with vacuum): 94 min (92 atoms, 4 k-points) and 3.6 h (138 atoms, 2 k-points) on 32 vCPUs.", "Together these used 199 vCPU-hours.", "These runs were for 3 cuts of its faces together."]}}